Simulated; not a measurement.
{"film": "amorphous In₂O₃", "guest": "Bi", "method": "Plane-wave PAW DFT in our DFT code, at Γ, in fixed periodic cells with one added atom of the guest. Many starts were proposed by a learned potential, and r²SCAN found every structure here, with a cutoff of 330 eV, coarse grids and a held total spin. Energies are single points at those structures, with a free spin and the program's search for lower electronic states, in r²SCAN, r²SCAN+rVV10 and PBEsol at 570 eV, and in HSE06 and DD-PBE0 at 510 eV. (The cutoffs are smooth, and the program's warnings quote their upper ends, 10% higher.) Another method may prefer another site, spin or path than r²SCAN's. DD-PBE0 is PBE0 with 1/ε∞ of exact exchange, here 0.23. A full shell with a wide gap was tested for a magnetic state only in r²SCAN. There is no spin–orbit coupling, and no thermal or zero-point term. A cell's highest filled and lowest empty Kohn–Sham levels are given where they lie at the guest, shifted for its images, which can put them outside the gap.", "cells": "The film is modelled by 6 periodic cells, with no surface, which were chosen from 8 for a low energy and a wide gap. First the learned potential PET-MAD-S 1.6 quenched them from the melt at a median rate of about 60 K/ps, with springs to keep hot anions from pairing. r²SCAN, in an earlier build of our DFT code, then aged each by keeping whichever of over 100 local disturbances lowered it, and r²SCAN+rVV10 relaxed it to zero stress. This record uses 1 of them. Cell 2 is left out, as its film partly crystallised during the searches.", "check_against_measurements": "We found no measured energy of solution or charge level to check these against. Ten ions' bonds in silica, two silicate glasses and As₂Se₃ were a mean of 3.7% from those in X-ray absorption, and mostly too long, which missed our mark of 3%. The measured ions have compensating charges nearby, which these lack, and six are in a glass of another composition.", "known_errors": "Cells scatter by a median 0.14 eV, and in 10 trials another seed's first search moved the stablest energy by a mean of 0.15 eV (each about 6% of a typical one), and at worst by 0.65 eV. In cells four times as large, 9 energies at charge +1 moved by a mean of 0.02 eV (about 1%), 16 at +2 by 0.10 eV (2%), and 10 at higher charges by 0.25 eV (5%), and at worst by 0.53 eV. About a tenth of charged sites have a potential that is centred away from the guest, and can be further off. VASP's r²SCAN, at the same structures, differed from 21 energies of solution by a mean of 0.04 eV (1.5%). A search twice as hard found a site over 0.1 eV lower for 16 of 81 charges, and ended that much higher for 3. Real films have rarer and deeper sites, and other defects, than a few small cells do, and their density may differ.", "film_alone": {"atoms_in_a_cell": {"In": 42, "O": 63}, "density_g_per_cm3": 7.14, "r²SCAN_permittivity_at_Γ_as_a_median_of_three_cells": {"static": 15.25, "optical": 4.4}, "gap_at_Γ_eV": {"r²SCAN": 1.19, "r²SCAN+rVV10": 1.15, "PBEsol": 0.63, "HSE06": 2.13, "DD-PBE0": 2.67}}, "definitions": "An energy of solution is that of moving one atom from its own crystal (rhombohedral Bi, relaxed in each semilocal method on a dense mesh), or from the vacuum, to the lowest site found in a cell. Any electrons go to or from the middle of that method's gap. A real contact sets another Fermi level, and each eV higher adds the charge × 1 eV, so a negative energy needn't mean that the metal dissolves. A charge is the whole cell's, and needn't be the guest's oxidation state. Its images are corrected by Kumagai and Oba's scheme. Charges from −1 to +5 were tried. A learned potential relaxed over 100 starts in a cell, in its voids and its bonds, and at each charge r²SCAN relaxed the lowest few and some others. In cell 1 r²SCAN also started from low sites found there for Y, La and Ga. The guest replaces no atom, so a slow reaction with the film could end lower. A charge has values only if r²SCAN leaves no loose electron, hole or spin in the film in at least half of the cells, though the film's own bonds may take up or give a pair of electrons. A level under 0 or over the gap lies in a band. Two of the film's atoms count as bonded up to 0.33 Å over their covalent radii's sum, unless both are Si, Ge, B or P and they share two or more N, O or C neighbours. A bond is listed as broken or made only if their distance also changes by over 0.5 Å, and a metal's contacts with metals, Si or Ge aren't listed.", "stablest_charge_at_mid-gap": {"r²SCAN": "+3", "r²SCAN+rVV10": "+3", "PBEsol": "+3", "HSE06": "+3", "DD-PBE0": "+3"}, "its_mean_energy_of_solution_eV": {"from_its_crystal": {"r²SCAN": -1.54, "r²SCAN+rVV10": -1.9, "PBEsol": -2.32}, "from_the_free_atom": {"r²SCAN": -3.82, "r²SCAN+rVV10": -4.45, "PBEsol": -5.22, "HSE06": -4.56, "DD-PBE0": -4.56}}, "references'_moments_μB": {"the_free_atom": 3.0}, "mean_charge_levels_over_the_valence_edge_eV": {"r²SCAN": {"+5/+4": -0.34, "+4/+3": -0.24}, "r²SCAN+rVV10": {"+5/+4": -0.34, "+4/+3": -0.21}, "PBEsol": {"+5/+4": -0.55, "+4/+3": -0.34}, "HSE06": {"+5/+3": 0.24}, "DD-PBE0": {"+5/+3": 0.54}}, "methods_agree_on": {"the_stablest_charge": true, "the_sign_from_its_crystal": true, "the_sign_from_the_free_atom": true}, "by_charge": {"+3": {"mean_from_its_crystal_eV": {"r²SCAN": -1.54, "r²SCAN+rVV10": -1.9, "PBEsol": -2.32}, "mean_from_the_free_atom_eV": {"r²SCAN": -3.82, "r²SCAN+rVV10": -4.45, "PBEsol": -5.22, "HSE06": -4.56, "DD-PBE0": -4.56}, "r²SCAN_lowest_sites": {"cell 1": {"from_its_crystal_eV": -1.54, "charge_correction_in_that_eV": 0.8, "film's_bonds_changed": {"broken": {"In–O": 16}, "made": {"In–O": 14}}, "neighbours_Å": "O 2.25, O 2.30, O 2.32, O 2.34, O 2.46, O 2.55, O 2.57", "guest's_Bader_charge_e": 2.04, "cell's_moment_μB": 0, "highest_filled_level": {"over_the_film's_valence_edge_eV": -0.63, "share_on_the_guest": 0.11}, "atoms_within_3.6_Å_of_the_guest_xyz": "O -0.59 -1.05 1.90; O 1.91 -0.10 1.27; O 1.69 -0.81 -1.36; O -1.03 -1.57 -1.39; O -1.41 1.22 -1.60; O -1.43 1.68 1.28; O 1.35 2.14 -0.48; In -0.67 3.07 -0.10; In 1.30 -1.21 2.95; In 0.76 -2.25 -2.60; In 2.70 1.02 -2.04; In 3.24 -1.45 0.02; In -2.50 -0.25 2.53; In 2.80 1.76 1.34"}}}, "+4": {"mean_from_its_crystal_eV": {"r²SCAN": -0.71, "r²SCAN+rVV10": -1.12, "PBEsol": -1.67}, "mean_from_the_free_atom_eV": {"r²SCAN": -2.99, "r²SCAN+rVV10": -3.67, "PBEsol": -4.57, "HSE06": -3.63, "DD-PBE0": -3.69}, "r²SCAN_lowest_sites": {"cell 1": {"from_its_crystal_eV": -0.71, "charge_correction_in_that_eV": 1.35, "film's_bonds_changed": {"broken": {"In–O": 14}, "made": {"In–O": 10}}, "neighbours_Å": "O 2.15, O 2.27, O 2.27, O 2.34, O 2.34, O 2.44, O 2.54", "guest's_Bader_charge_e": 2.26, "cell's_moment_μB": 1.0, "guest's_Hirshfeld_moment_μB": 0.12, "highest_filled_level": {"over_the_film's_valence_edge_eV": -0.59, "share_on_the_guest": 0.13}, "atoms_within_3.6_Å_of_the_guest_xyz": "O 0.89 1.91 0.42; O 0.95 -1.24 -1.65; O -0.88 1.20 -1.72; O -1.39 -1.87 -0.15; O -2.14 0.75 0.58; O 1.79 -1.11 1.24; O -0.60 -0.64 2.38; In -0.56 -2.83 -1.88; In -1.36 -2.53 1.93; In -2.42 2.46 -0.75; In -2.23 0.51 2.71; In 2.82 2.11 -0.64; In -3.41 -1.08 -0.15"}}}, "+5": {"mean_from_its_crystal_eV": {"r²SCAN": 0.23, "r²SCAN+rVV10": -0.2, "PBEsol": -0.8}, "mean_from_the_free_atom_eV": {"r²SCAN": -2.05, "r²SCAN+rVV10": -2.75, "PBEsol": -3.7, "HSE06": -2.9, "DD-PBE0": -2.98}, "r²SCAN_lowest_sites": {"cell 1": {"from_its_crystal_eV": 0.23, "charge_correction_in_that_eV": 2.16, "film's_bonds_changed": {"broken": {"In–O": 14}, "made": {"In–O": 11}}, "neighbours_Å": "O 2.08, O 2.16, O 2.23, O 2.26, O 2.26, O 2.31, O 2.47", "guest's_Bader_charge_e": 2.52, "cell's_moment_μB": 0, "atoms_within_3.6_Å_of_the_guest_xyz": "O 0.92 1.82 0.44; O 0.94 -1.12 -1.59; O -1.31 -1.80 -0.13; O -2.05 0.78 0.55; O -0.81 1.22 -1.72; O 1.73 -1.03 1.12; O -0.55 -0.59 2.33; In -0.52 -2.78 -1.90; In -1.35 -2.51 1.99; In -2.19 0.55 2.70; In -2.37 2.50 -0.79; In -3.37 -1.06 -0.18"}}}}, "charges_with_no_value": {"−1": "In r²SCAN an electron lies in the film, away from the guest, in most or all of the cells.", "0": "In r²SCAN an electron lies in the film, away from the guest, in most or all of the cells.", "+1": "In r²SCAN an electron lies in the film, away from the guest, in most or all of the cells.", "+2": "In r²SCAN an electron lies in the film, away from the guest, in most or all of the cells."}, "doubts": ["Some of these results are doubtful; see the notes after them."], "notes_on_the_results": {"doubts": ["At charge +5 in cell 1, in PBEsol, a hole lies in the film, or in a new bond between its anions.", "At charge +5 in cell 1, the charge may only just stay at the guest, as it didn't in the search's first look, which can have been at another site."]}, "run_times": ["the guest's starting places, by geometry alone: 6 s on 4 vCPUs (AMD EPYC 9755).", "relaxations with a learned potential, and not DFT, 14 runs (106 atoms): 3 to 20 s each on one shared H100.", "relaxations at each charge, in r²SCAN at the searches' cutoff, in our DFT code (106 atoms): 77 s on one H100.", "relaxations at each charge, in r²SCAN at the searches' cutoff, in our DFT code, 3 runs (106 atoms): 137 to 414 s each on 4 vCPUs (AMD EPYC 9755).", "relaxations of the film with the guest taken out, in r²SCAN at the searches' cutoff, in our DFT code, 4 runs (105 atoms): 356 to 935 s each on 4 vCPUs (AMD EPYC 9755).", "single points in r²SCAN, with the search for lower states, in our DFT code, 4 runs (105 atoms): 121 to 197 s each on 8 vCPUs (AMD EPYC 9755).", "single points in r²SCAN, then r²SCAN+rVV10, then PBEsol, with the search for lower states, in our DFT code, 4 runs (105 to 106 atoms): 115 to 804 s each on 8 vCPUs (AMD EPYC, AMD EPYC 9755).", "single points in HSE06, then DD-PBE0, with the search for lower states, in our DFT code (105 atoms): 24 s on one H200.", "single points in HSE06, then DD-PBE0, with the search for lower states, in our DFT code, 3 runs (106 atoms): 15 to 35 s each on one H100.", "the free atom in r²SCAN, in our DFT code (1 atoms): 50 s on 8 vCPUs (AMD EPYC).", "the free atom in r²SCAN+rVV10, in our DFT code (1 atoms): 84 s on 8 vCPUs (AMD EPYC).", "the free atom in PBEsol, in our DFT code (1 atoms): 26 s on 8 vCPUs (AMD EPYC).", "the free atom in HSE06, in our DFT code (1 atoms): 40 s on 8 vCPUs (AMD EPYC).", "the free atom in DD-PBE0, in our DFT code (1 atoms): 44 s on 8 vCPUs (AMD EPYC 9755).", "the guest's own crystal, relaxed in r²SCAN, in our DFT code (2 atoms): 26 s on 8 vCPUs (AMD EPYC).", "the guest's own crystal, relaxed in r²SCAN+rVV10, in our DFT code (2 atoms): 35 s on 8 vCPUs (AMD EPYC).", "the guest's own crystal, relaxed in PBEsol, in our DFT code (2 atoms): 16 s on 8 vCPUs (AMD EPYC)."]}